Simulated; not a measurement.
{"formula": "Li4Ge3SiO10", "space_group": "P1", "property": "band gap", "method": {"name": "HSE06, without phonons or spin–orbit coupling, but for the values that name the coupling", "program": "dft", "known_error": "In our tests on crystals other than halides to which it gave 4 to 6 eV, HSE06 missed 14 measured band gaps by 0.4 eV on average, nearly always too narrow, and 28 edges of absorption by as much, either way."}, "values": {"band_gap_eV": 5.79, "gap_type": "direct", "valence_top_at": "Γ", "conduction_bottom_at": "Γ", "least_direct_gap_eV": 5.79, "band_gap_with_spin_orbit_eV": 5.79}, "structure": {"cell": {"a": 4.926, "b": 6.007, "c": 7.911, "alpha": 89.57, "beta": 72.11, "gamma": 89.92}, "sites": [["Li", "1a", 0, 0, 0], ["Li", "1a", 0.1092, 0.7079, 0.7738], ["Li", "1a", 0.4979, 0.703, 0.005], ["Li", "1a", 0.6097, 0.0005, 0.7787], ["Ge", "1a", 0.4052, 0.1905, 0.1867], ["Ge", "1a", 0.687, 0.5052, 0.6057], ["Ge", "1a", 0.9085, 0.5094, 0.1785], ["Si", "1a", 0.1875, 0.1961, 0.6072], ["O", "1a", 0.015, 0.0199, 0.7496], ["O", "1a", 0.0257, 0.4429, 0.6316], ["O", "1a", 0.2304, 0.1101, 0.4058], ["O", "1a", 0.2738, 0.4606, 0.1562], ["O", "1a", 0.3721, 0.0074, 0.032], ["O", "1a", 0.5027, 0.245, 0.6341], ["O", "1a", 0.5086, 0.6931, 0.7585], ["O", "1a", 0.7285, 0.6058, 0.3916], ["O", "1a", 0.7736, 0.2384, 0.1572], ["O", "1a", 0.8772, 0.6923, 0.0213]], "relaxed_in": "r²SCAN", "starting_structure": "a calculated one from the Alexandria database"}, "ground_state": {"method": "r²SCAN", "program": "dft", "energy_above_hull_meV_per_atom": 17, "band_gap_eV": 4.6, "magnetic_order": "none"}, "notes_on_the_results": {"notes": ["Spin–orbit coupling doesn't change the gap in r²SCAN on this structure, and so is taken not to change HSE06's."]}, "run_times": {"this_property": ["HSE06 single point with band energies (18 atoms, 32 k-points, bands at 6 k-points): 27 s on 16 vCPUs (AMD EPYC).", "r²SCAN+SOC single point with band energies (18 atoms, 48 k-points, with a search for the band edges over many further k-points): 46 s on 16 vCPUs (AMD EPYC).", "Together these used 19 vCPU-minutes.", "Of these, the runs added for a study of the band edges with spin–orbit coupling (methods run: r²SCAN+SOC) used 12 vCPU-minutes.", "A calculation may also rest on runs that weren't added for it."]}}